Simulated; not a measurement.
{"formula": "Ge2OF2", "space_group": "C2/m", "property": "effective masses", "method": {"name": "r²SCAN+rVV10 without spin–orbit coupling or phonons, as the bare bands' conductivity masses, averaged over each edge's carriers at 300 K", "program": "The DFT code and BoltzTraP2 26.3.1", "known_error": "In our tests against HSE06 with spin–orbit coupling, r²SCAN's mean masses were 8% off for the electrons of 12 semiconductors and 13% off for the holes of nine, which were mostly too light."}, "notes": ["A carrier's mass is the harmonic mean over directions.", "The distance to the next band is the least at one k-point, among the states within 0.1 eV of the edge.", "Coordinates of k are in the reciprocal axes of the conventional cell.", "The remaining notes are on the crystal's structure and ground state.", "The gap in r²SCAN+rVV10 is typically 20 to 30% too narrow, by our tests."], "values": {"electron_mass_mₑ": 1.4, "electron_masses_by_direction_mₑ": {"at 15° from [10−1]": 0.95, "along b": 1.1, "at 18° from [101]": 3.7}, "electron_density_of_states_mass_mₑ": 2.8, "effective_density_of_conduction_states_at_300_K_per_cm3": 1.1e+20, "conduction_bottom_at": "near k = (0, 0.71, 0.48)", "distance_to_the_next_conduction_band_eV": 0.22, "hole_mass_mₑ": 1.1, "hole_masses_by_direction_mₑ": {"at 8° from the normal to the bc plane": 0.62, "at 8° from c": 1.3, "along b": 3.4}, "hole_density_of_states_mass_mₑ": 2.6, "effective_density_of_valence_states_at_300_K_per_cm3": 1.1e+20, "valence_top_at": "near k = (0.21, 0, −0.23)", "distance_to_the_next_valence_band_eV": 0.34}, "structure": {"cell": {"a": 8.697, "b": 7.783, "c": 4.743, "beta": 100.43}, "sites": [["Ge", "4g", 0, 0.1899, 0], ["Ge", "4i", 0.2772, 0, 0.5178], ["O", "4i", 0.1092, 0, 0.2015], ["F", "8j", 0.1729, 0.1713, 0.7011]], "relaxed_in": "r²SCAN+rVV10", "starting_structure": "a calculated one from the Alexandria database"}, "ground_state": {"method": "r²SCAN+rVV10", "program": "dft", "energy_above_hull_meV_per_atom": 71, "magnetic_order": "none"}, "run_times": {"this_property": ["r²SCAN+rVV10 single point with band energies, 5 runs (10 atoms, 60 k-points): from 6 s (bands at 292 k-points) to 20 s (bands at 320 k-points) on 16 vCPUs (AMD EPYC), summing to 57 s.", "r²SCAN+rVV10 single point with band energies (10 atoms, 60 k-points, bands at 2 k-points): 11 s on 4 vCPUs (AMD EPYC).", "BoltzTraP2, band interpolation and Boltzmann transport (10 atoms, 6 bands, 608 irreducible k-points): 8 s on 4 vCPUs (Intel Xeon).", "Together these used 16 vCPU-minutes."]}}